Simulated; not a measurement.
{"formula": "NaBa3Si23", "space_group": "Pm-3n", "property": "orbital make-up of the electronic states", "method": {"name": "r²SCAN, with Löwdin's projections of the states", "program": "our DFT code", "known_error": "In our tests on 61 crystals, our DFT code and VASP agreed within 0.05 eV on a centre and 1 point on a share nine times in ten, but another choice of orbitals often changes a share by 10 to 60% of itself, and typically moves a centre by 0.1 eV, or by 0.3 for an early metal's d and 0.7 for a metal's p."}, "notes": ["Our DFT code projects the states on free atoms' orbitals, made orthogonal by Löwdin's method, and our own script averages over energy, so counts and shares are approximate.", "A shell's centre is the mean energy of the middle 80% of its filled states, over all its element's atoms, and its marks are the means around their 10% and 90% points. Its count includes its share of the bonds, so a formally empty shell has one too.", "Energies are from the Fermi level, and states are counted down to −17 eV. A shell may have gaps between its marks, so its centre is a mean and needn't be a level. Weight in a distant band can pull a mark far out, and the centre too.", "Densities of states are of both spins, and are converged to about 5%, except beside narrow peaks and in dips. Those at the Fermi level are averaged over about 0.1 eV, so beside a steep edge they take in its tail.", "The rest of the states lies in shells that aren't named, such as most elements' outer s, or in no orbital, as between the atoms. Most metals' empty p shells aren't projected on, so their neighbours' counts and shares take in part of that weight.", "The empty d shell of Ba is projected on for the shares, and not for the counts.", "The d shell of Ba is wide enough to take in part of the neighbours' states, so its weight at the Fermi level can be too high.", "These states are calculated without spin–orbit coupling, which would split Ba 5p."], "structure": {"cell": {"a": 10.286}, "sites": [["Na", "2a", 0, 0, 0], ["Ba", "6c", 0.25, 0, 0.5], ["Si", "6d", 0.25, 0.5, 0], ["Si", "16i", 0.1841, 0.1841, 0.1841], ["Si", "24k", 0, 0.1209, 0.3043]], "relaxed_in": "r²SCAN", "starting_structure": "a measured one from the Crystallography Open Database"}, "values": {"filled_shells": {"Ba 5p": {"electrons_per_atom": 6.0, "centre_eV": -14.6, "lower_mark_eV": -14.8, "upper_mark_eV": -13.5}, "Si 3p": {"electrons_per_atom": 3.0, "centre_eV": -4.62, "lower_mark_eV": -9.6, "upper_mark_eV": -1.8}}, "states_at_the_fermi_level_per_eV_per_atom": 0.37, "mean_states_per_eV_per_atom_in_ranges_from_the_fermi_level": {"−1.5 to 0 eV": 0.17, "−0.3 to 0 eV": 0.42, "0 to 0.3 eV": 0.41, "0 to 1.5 eV": 0.51}, "shares_at_the_fermi_level_percent": {"Si 3p": 52, "Ba 5d": 22, "the rest": 26}, "states_at_the_fermi_level_per_eV_per_atom_of_its_element": {"Ba 5d": 0.74, "Si 3p": 0.23}}, "ground_state": {"method": "r²SCAN", "program": "our DFT code", "energy_above_hull_meV_per_atom": 32, "magnetic_order": "none"}, "notes_on_the_results": {"notes": ["Within 1.5 eV of the Fermi level the density of states, per eV and atom and averaged over about 0.1 eV, is highest (0.67) at +1.35 eV. Unaveraged, it is under 0.002, as in a gap or a very light band, from about −1.92 to −0.97 eV."]}, "run_times": {"this_property": ["Our DFT code, r²SCAN single point with density of states, 2 runs (54 atoms, 4×4×4 k-mesh, 7×7×7 k-mesh for the density of states): 55 to 57 s each on 16 vCPUs (AMD EPYC).", "Of these, the runs added for the analysis of the shells (methods run: r²SCAN) used 15 vCPU-minutes.", "Of these, the runs added for the analysis of the Fermi level (methods run: r²SCAN) used 15 vCPU-minutes.", "A calculation may also rest on runs that weren't added for it."]}}